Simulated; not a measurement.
{"formula": "Li2NiBr4", "space_group": "Cmmm", "property": "magnetic ground state among collinear orders", "method": {"name": "r²SCAN+U (U = 2.4 eV on Ni)", "program": "dft", "known_error": "On oxides and halides with a U in our tests, it told rightly whether a magnet has a net moment or is an antiferromagnet in 158 of 184, missed measured ordered moments by 0.3 μB on average, and gave an order to 10 of 11 that really have none. Its competing phases and elements may have used any of our builds. Put on one zero, their energies agreed within 0.13 meV per atom in nine of ten, but about one magnetic run in fifty ended in another state."}, "notes": ["The moments are spins alone, and a site's is that within a sphere whose radius is about 0.4 of its atom's shortest bond.", "A label such as Br1 counts that element's sites, in the structure's order.", "In our tests on five chlorides and bromides, the gap in r²SCAN with a U was up to 1.5 eV too narrow."], "caution": "Some of these results are doubtful; see the notes after them.", "structure": {"cell": {"a": 7.742, "b": 10.854, "c": 3.767}, "sites": [["Li", "4e", 0.25, 0.25, 0], ["Ni", "2c", 0.5, 0, 0.5], ["Br", "4g", 0.2707, 0, 0], ["Br", "4j", 0, 0.2622, 0.5]], "relaxed_in": "r²SCAN+U (U = 2.4 eV on Ni)", "starting_structure": "a calculated one, made by putting other elements into a structure from the Materials Project or the Crystallography Open Database and relaxing it with the learned potential PET-OMat"}, "values": {"magnetic_order": "antiferromagnetic", "kind_of_order_is_decided_in_this_method": true, "net_moment_μB_per_formula_unit": 0.0, "site_moments_μB": {"Ni": [1.64, -1.64], "Br1": [0.09, -0.09], "Br2": [0.04, -0.04]}, "list_of_orders": [{"order": "the ground state's order (spins opposed in none of the Ni–Ni pairs at 3.77 Å and all at 6.67 Å)", "energy_meV_per_magnetic_atom": -3.2}, {"order": "spins opposed in none of the Ni–Ni pairs at 3.77 Å and half at 6.67 Å", "energy_meV_per_magnetic_atom": -2.1}, {"order": "parallel spins", "energy_meV_per_magnetic_atom": 0}, {"order": "spins opposed in all of the Ni–Ni pairs at 3.77 Å and none at 6.67 Å", "energy_meV_per_magnetic_atom": 2.6}]}, "ground_state": {"method": "r²SCAN+U", "program": "dft", "energy_above_hull_meV_per_atom": 9}, "notes_on_the_results": {"notes": ["By their coarse meshes of k-points, the list's energies can be several meV off.", "Spins are parallel out to 3.77 Å, and opposed in all of the Ni–Ni pairs at 6.67 Å and in none at 7.53 Å. The spins form alternating (010) layers, 5.4 Å apart.", "This is the lowest state found from seven collinear starts. The list's distances and energies, per Ni, are from rougher runs with fewer k-points, on the structure relaxed from parallel spins. With the full k-points, and relaxed only where that promised a gain, this state lies 3.2 meV per Ni below parallel spins. Relaxing this order promised next to no gain, so its structure is the one to which the parallel start relaxed. The list leaves out further states, from +4.1 up."]}}